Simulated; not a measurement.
{"formula": "Cd3Te2Se", "space_group": "Cc", "property": "spin–orbit splittings at the band edges", "method": {"name": "r²SCAN with spin–orbit coupling", "program": "dft", "known_error": "In our tests on 11 semiconductors with no atom heavier than tellurium, r²SCAN's split-off energies were typically 5% under the measured ones (in Carrier and Wei, arXiv:cond-mat/0403409), while its gaps are usually too narrow, and its spin splittings have had only one test against measurement (Sakano et al., arXiv:1205.3005)."}, "notes": ["The bands, and so the gap, were made self-consistent with spin–orbit coupling, with no atom moved.", "The remaining notes are on the crystal's structure and ground state.", "Without spin–orbit coupling, a narrow gap in r²SCAN+rVV10 of a compound of Sb, Te, Hg or Tl can be too wide as well as too narrow.", "With spin–orbit coupling a gap in r²SCAN+rVV10 is usually too narrow, so it needn't be nearer the real one than the gap without."], "structure": {"cell": {"a": 7.808, "b": 13.531, "c": 7.801, "beta": 109.37}, "sites": [["Cd", "4a", 0, 0.0756, 0], ["Cd", "4a", 0.0038, 0.2404, 0.5182], ["Cd", "4a", 0.0236, 0.4164, 0.0196], ["Te", "4a", 0.3831, 0.0846, 0.1373], ["Te", "4a", 0.3844, 0.2533, 0.6368], ["Se", "4a", 0.3839, 0.42, 0.138]], "relaxed_in": "r²SCAN+rVV10", "starting_structure": "a calculated one from the Alexandria database"}, "values": {"r²SCAN_gap_without_the_coupling_eV": 1.09, "r²SCAN_gap_with_the_coupling_eV": 0.88, "valence_top_at": "Γ", "conduction_bottom_at": "Γ", "valence_spin_splitting_meV": 0, "valence_spin_splitting_coefficient_α_eV_Å": "under 0.05", "conduction_spin_splitting_meV": 0, "conduction_spin_splitting_coefficient_α_eV_Å": "under 0.05"}, "ground_state": {"method": "r²SCAN+rVV10", "program": "dft", "energy_above_hull_meV_per_atom": 7, "magnetic_order": "none"}, "notes_on_the_results": {"notes": ["Without the coupling, the valence edge at Γ has three levels within 55 meV. With it, the second pair of levels there lies 36 meV lower than the first, and the third 707 meV lower. The closest fit to one threefold level has a split-off energy of 688 meV. That doesn't count as a value, since without the coupling another level lies 718 meV lower, and the coupling here may be strong enough to mingle the two.", "Without the coupling, the conduction edge isn't a threefold level that lies clear of the other bands, so it gets no split-off energy.", "Spins at the valence edge: the band's two branches lie within 1 meV of each other. Near Γ they have no splitting that is linear in k, or one with a coefficient under 0.05 eV Å. The fit gives about 0.036, which is too small to be resolved here.", "Spins at the conduction edge: the band's two branches lie within 1 meV of each other. Near Γ they have no splitting that is linear in k, or one with a coefficient under 0.05 eV Å. The fit gives about 0.011, which is too small to be resolved here."]}, "run_times": {"this_property": ["r²SCAN single point, 2 runs (12 atoms): 49 s (3×3×3 k-mesh) and 52 s (108 k-points) on 4 vCPUs.", "r²SCAN single point with band energies, 2 runs (12 atoms, 3×3×3 k-mesh): 15 s (bands at 5 k-points) and 65 s (bands at 80 k-points) on 4 vCPUs.", "r²SCAN+SOC single point with band energies (12 atoms, 3×3×3 k-mesh, with a search for the band edges over many further k-points): 94 s on 16 vCPUs (AMD EPYC).", "Together these used 37 vCPU-minutes."]}}